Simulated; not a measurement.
{"step": "Co(CH2CHCH2)(CO)3* → Co(CH2CHCH)(CO)3* + H*", "covered_by": "CH3*, 8 in the cell, or 5.1 a nm²", "face": "CoSi(100)", "about": "Part of a network of reactions for the thermal atomic layer deposition of CoSi on itself. The slab was cut from the crystal at rev-vdW-DF2's lattice (a = 4.419 Å), and is 7.5 Å thick, with its lowest 50% of atoms held and Co and Si outermost. In rev-vdW-DF2 it had the lowest surface energy, by only 1 to 3%, of 29 endings of 6 low-index faces that aren't polar, each in its smallest cell, at chemical potentials midway between those of the film's equilibria with its two neighbouring solids. In rev-vdW-DF2's tests of this slab with Cl, CO and an adatom, a finer k-mesh than the energies' moved an energy of adsorption by up to 0.008 eV (0.5%), a wider cell (where the site was the same) by 0.005 eV (0.3%), and more held layers by 0.01 eV (0.7%), where the percentages are of those energies' mean size. The clean slab has no moment in rev-vdW-DF2, but r²SCAN+rVV10 has a magnetic state that is 20 meV an atom lower, which isn't used.", "method": "Plane-wave PAW DFT in our DFT code. rev-vdW-DF2 made the structures and vibrations, from starts that learned potentials proposed, and r²SCAN+rVV10, optB88-vdW and RPBE are single points on those structures. optB88-vdW is close kin to rev-vdW-DF2, so their agreement shows little. RPBE has no dispersion, so it binds large fragments too weakly, to the slab and to each other. A star marks what is adsorbed. Energies are electronic, with no zero-point energy unless they say so. PET-MAD ran with D3 dispersion. The slab is Co64Si64, with its lowest 64 atoms held, in a cell of 1.56 nm² by 25 Å, with a dipole correction. Its k-mesh is 2×2 shifted for structures and 2×2 shifted for energies, which are extrapolated from a Gaussian smearing of 0.2 eV. Each energy had a search for lower electronic states. rev-vdW-DF2's also tested for a magnet, and the other methods have spin only where it found one. In a bond or a structure the slab's atoms are marked (s) and the layer's (l), and z is from the slab's highest atom under the layer alone. Atoms count as bonded within 1.22 times the sum of their covalent radii plus 0.1 Å, and hollows of different stacking aren't told apart. Wavenumbers are with the slab held still, so by the reduced mass the stretch of a bond to one of its atoms is too low, by up to about half where that atom is much the lighter. The layer is held still too, so the stretch of a heavy atom's bond to one of its light atoms can be several times too low. The layer's copies are spectators, and whatever the equation names is added to them. Every structure has that same count, which stay whole on the slab but are arranged anew, and its energy is taken against the layer alone, as its own search arranged it, which needn't be the lowest way. What is added can squeeze the spectators into the rest of a small cell, which can cost more than on a wide face at this coverage. Only a metal atom that is added, bare or in a complex, may bond to spectators, and not if one of its ligands is their like. Any other bond to one counts as another species, and so as another step. Whether such a layer would form, or last at a process's temperature, isn't tested here. Each reactant and product is at its lowest found, in a cell of its own with the whole layer. But Co(CH2CHCH2)(CO)3* was sought by landing the free molecule, so a lower form may lie behind a barrier. A path may pass through such a form, and the values still count from the given one.", "the_layer_alone_in_rev-vdW-DF2": {"copies_by_their_bonds": {"C to 1 Co and 1 Si; H to 1 Co": 8}}, "search": "The learned potential PET-MAD began 18 scans and 40 guesses with the bonds half made, tried tops in 112 further arrangements of the spectators, and refined the lowest. A further search put DFT's top on the clean face among the spectators. DFT tried only the lowest few paths, and a lower one may exist. Moves between sites, of the spectators too, are taken to be faster than the step.", "known_errors": ["Against 15 barriers of small molecules on Ru, Rh, Ir and NiAl, derived from measurements (three are those of functionals that match molecular beams, one of them RPBE), the mean absolute error was 0.41 eV (46% of the mean size) in rev-vdW-DF2, 0.50 (55%) in r²SCAN+rVV10, 0.35 (39%) in optB88-vdW and 0.16 (18%) in RPBE. On average rev-vdW-DF2 put the 7 from the gas 0.56 eV (77%) too low, the 5 splittings on the surface 0.29 eV (31%) too low and the 3 recombinations 0.28 eV (22%) too high. In rev-vdW-DF2, 29 differences between them of over 0.2 eV (0.87 on average) were 58% off, and 86% had the right sign. So rev-vdW-DF2 missed our pass mark (0.2 eV and 25%, with differences under 50% off and 85% right in sign). RPBE met it. Trends between faces are barely tested. No measured case had a halogen, a precursor or a large ligand, or was on Mo or a silicide.", "In all 26 whole reactions that were checked against tabulated enthalpies (of metal halides, carbonyls and RuO₄), all four methods put the way from the gaseous precursor to the film too far uphill, by a mean 1.6 to 1.9 eV a molecule (47% to 57% of the mean size). Their spread doesn't show this error, and how it's shared among the steps is unknown.", "That check is of clean faces. Among spectators only two values were checked, water's binding among O on Ru and CO's barrier to burning among O on Rh (with 0.44 of a layer, against the measured 0.5), and the mean absolute error was 0.18 eV (20% of the mean size) in rev-vdW-DF2, 0.33 (37%) in r²SCAN+rVV10, 0.18 (21%) in optB88-vdW and 0.27 (30%) in RPBE. These are too few for a pass.", "A lower arrangement may exist. A fragment that is no step's reactant has seldom had such a start.", "Of 161 random states and tops on covered faces, a search twice as long from another seed found one lower by over 0.1 eV for 29 (18%), by 1.12 eV at most, and only a higher one for 25. It found one for 1 of the 2 that had none.", "In 14 random cases with no spin in the narrower cells, VASP's r²SCAN+rVV10 gave the saddles' heights over their two ends within 0.008 eV of this program's on average (1.0% of their mean size), and 0.04 eV at worst."], "outcome": "The top is a saddle that was converged on DFT's forces, with a negative curvature along its mode. DFT relaxations from its two sides gave the structures before and after it. Those could stop at 0.05 eV/Å, so either may be a shelf and no true minimum.", "top_above_the_reactants_eV": {"covered": {"rev-vdW-DF2": 0.61, "r²SCAN+rVV10": 0.67, "optB88-vdW": 0.6, "RPBE": 0.66, "range": "0.07 eV, 11% of their mean size (0.07 eV without RPBE)"}, "clean": {"rev-vdW-DF2": 0.55, "r²SCAN+rVV10": 0.59, "optB88-vdW": 0.54, "RPBE": 0.28}}, "top_above_the_free_molecule_eV": {"covered": {"rev-vdW-DF2": -0.6, "r²SCAN+rVV10": -0.64, "optB88-vdW": -0.79, "RPBE": 1.55, "range": "2.34 eV, 261% of their mean size (0.19 eV without RPBE)", "signs": "differ, but only by RPBE's"}, "clean": {"rev-vdW-DF2": -1.46, "r²SCAN+rVV10": -1.76, "optB88-vdW": -1.4, "RPBE": 0.11}}, "rise_of_the_top_from_the_clean_face_eV": {"rev-vdW-DF2": 0.85, "r²SCAN+rVV10": 1.12, "optB88-vdW": 0.61, "RPBE": 1.44, "range": "0.83 eV, 83% of their mean size (0.51 eV without RPBE)", "signs": "agree"}, "entrance": "PET-MAD pressed the molecule through the layer onto the slab and lifted it off in several ways, and DFT relaxed only the highest point of the lowest one or two, with the height of its centre held and springs that keep its bonds from stretching far, which can raise it. A point whose layer then moved by over 0.8 Å is passed over, so the easiest way in may be lower. It lay 4.2 Å from the slab, and at 0.05 eV against the free molecule in rev-vdW-DF2. So no clear barrier over the gas was seen, but the potential may hide one further in. The layer moved by up to 0.3 Å in that relaxation, so a point further in may lie higher.", "rates": {"about": "By transition-state theory, at kT/h over the highest in free energy of the top and the two sides, with no tunnelling, diffusion or count of equivalent paths. Where two fragments meet, a constant is per site, and is to be multiplied by both coverages. The adsorbate's atoms vibrate harmonically on a rigid slab, with imaginary modes and those under 50 cm⁻¹ raised to that, which understates the entropy of what is loosely bound. They leave out the layer's own vibrations and the entropy of its arrangements. The products apart have no energy here, so no rise to them is counted.", "°C": [200, 300, 400], "forward": {"rev-vdW-DF2_zero_point_change_to_the_top_eV": -0.11, "rev-vdW-DF2_prefactor_over_the_top_at_300_°C_per_s": "7.5e+12", "log10_rate_constant_per_s": {"rev-vdW-DF2": [7.5, 8.5, 9.2], "r²SCAN+rVV10": [6.9, 8.0, 8.7], "optB88-vdW": [7.6, 8.6, 9.2], "RPBE": [7.0, 8.1, 8.8], "range": [0.7, 0.6, 0.5], "range_without_RPBE": [0.7, 0.6, 0.5]}}, "from_the_gas": {"about": "Of an ideal gas that is trapped at every collision, and then either leaves or takes this step, on 15 sites a nm². It assumes a free way to where the path begins, which may be a ready hole in the layer, so the real chance may be orders of magnitude lower.", "collisions_per_site_and_s_at_10_Pa": [6000.0, 5400.0, 5000.0], "log10_chance_per_collision_if_the_way_in_is_free": {"rev-vdW-DF2": [-0.1, -0.7, -1.4], "r²SCAN+rVV10": [0.0, -0.5, -1.1], "optB88-vdW": [0.0, 0.0, -0.3], "RPBE": [-22.4, -19.5, -17.5], "range": [22.4, 19.5, 17.2], "range_without_RPBE": [0.1, 0.7, 1.1]}}}, "in_rev-vdW-DF2": {"apart": {"Co(CH2CHCH2)(CO)3*": "Co to 1 Co and 1 Si; C to 1 Co; C to 1 Co and 1 Si; O to 1 Co"}, "along_the_path": {"before": {"eV_against_the_top_on_the_structures_mesh": -0.12, "parting_C2–H4_Å": 1.11, "bonded": "Co to 1 Co and 1 Si; C to 1 Co (×2)"}, "top": {"eV_against_the_top_on_the_structures_mesh": 0.0, "parting_C2–H4_Å": 1.47, "bonded": "Co to 1 Co and 1 Si; C to 1 Co and 1 Si; H to 1 Co; C to 1 Co"}, "after": {"eV_against_the_top_on_the_structures_mesh": -0.3, "parting_C2–H4_Å": 2.46, "bonded": "Co to 1 Co and 1 Si; C to 1 Co and 1 Si; H to 1 Co; C to 1 Co"}}, "at_the_top": {"bonds_to_the_slab_Å": {"Co1–Si(s)": [2.52], "Co1–Co(s)": [2.69], "C2–Co(s)": [2.01], "C2–Si(s)": [2.2], "H4–Co(s)": [1.51], "C10–Co(s)": [1.78]}, "own_bonds_Å": {"Co1–C5": 2.02, "C2–C5": 1.44, "Co1–C7": 2.05, "C5–C7": 1.41, "Co1–C10": 2.23, "C10–O11": 1.18, "Co1–C12": 1.76, "C12–O13": 1.16, "Co1–C14": 1.75, "C14–O15": 1.15}, "bader_charge_e": -0.73, "bader_charges_e": {"Co1": 0.56, "C2": -0.42, "C5": -0.08, "C7": -0.14, "C10": 0.75, "O11": -1.14, "C12": 0.89, "O13": -1.14, "C14": 0.97, "O15": -1.11}, "work_function_eV": {"the_layer_alone": 3.96, "with_it": 4.38}, "wavenumbers_cm-1": "503i 55 60 85 88 95 114 131 138 159 175 207 258 343 391 402 415 431 453 470 473 513 525 533 563 604 622 810 896 933 965 984 1098 1197 1264 1372 1463 1811 1929 1939 2013 2971 3025 3040 3125", "to_the_nearest_spectators_Å": ["H9–H(l) 2.04", "H4–H(l) 2.41", "O13–H(l) 2.47"], "structure_Å": "Co1 0.00 0.00 2.32; C2 -1.68 1.73 1.69; H3 -2.67 1.32 1.97; H4 -1.94 3.14 1.40; C5 -0.81 1.78 2.84; H6 -1.27 1.73 3.83; C7 0.59 1.93 2.70; H8 1.22 2.09 3.57; H9 0.99 2.29 1.75; C10 2.12 -0.16 1.63; O11 3.01 -0.04 2.39; C12 -1.04 -1.42 2.37; O13 -1.64 -2.38 2.62; C14 0.63 -0.48 3.88; O15 1.03 -0.79 4.92; Si(s) -0.83 0.60 0.01; Co(s) 1.37 -0.34 0.03; Co(s) -1.78 2.73 -0.05; H(l) 0.88 4.29 2.13; H(l) -3.61 4.64 2.29; H(l) -4.09 -2.20 2.63"}}, "notes": ["In RPBE the reactant lies above the free molecule at this structure, so barriers and rates from that state mean little there."], "doubts": ["Some of these results are doubtful; see the notes after them."], "notes_on_the_results": {"doubts": ["Co(CH2CHCH2)(CO)3* on the clean face has a moment, but r²SCAN+rVV10 would make the whole slab a magnet. So that method ran without spin, and its energy includes rev-vdW-DF2's change with spin, of -0.00 eV.", "In rev-vdW-DF2 2 of 6 starts of Co(CH2CHCH2)(CO)3* on the clean face didn't stay as they were. The lowest of those became Co(CH2CHCH2)(CO)2* + CO*, 0.00 eV below the given state, which may be short-lived.", "The clean face's top has a moment, but r²SCAN+rVV10 would make the whole slab a magnet. So that method ran without spin, and its energy includes rev-vdW-DF2's change with spin, of -0.00 eV."]}, "run_times": ["a search for a fragment's layers with the learned potential PET-MAD (224 atoms): 8,632 s on 16 vCPUs (AMD EPYC).", "anneals by molecular dynamics, and relaxations with a learned potential, and not DFT (160 atoms): 104 s on one shared H100.", "relaxations with a learned potential, and not DFT (160 atoms): 1 s on one shared H100.", "rev-vdW-DF2 relaxation of a slab in our DFT code, 4 runs (160 atoms): 235 to 593 s each on 16 vCPUs (Intel Xeon).", "rev-vdW-DF2 single point on a slab in our DFT code, with a search for lower electronic states, 3 runs (160 to 175 atoms): 53 to 5,183 s each on 16 vCPUs (AMD EPYC, Intel Xeon).", "a search for a fragment's poses with the learned potential PET-MAD (143 atoms): 3,067 s on 16 vCPUs (AMD EPYC).", "a search for a step's saddles with the learned potential PET-MAD, 3 runs (143 to 175 atoms): 2,022 to 2,565 s each on 16 vCPUs (AMD EPYC).", "a search for a fragment's poses among spectators with the learned potential PET-MAD (175 atoms): 1,759 s on 16 vCPUs (AMD EPYC).", "rev-vdW-DF2 search for a saddle and its ends in our DFT code, with the learned potential PET-MAD choosing the steps, 3 runs (175 atoms): 1,625 to 2,018 s each on 16 vCPUs (AMD EPYC, Intel Xeon).", "r²SCAN+rVV10 single point on a slab in our DFT code, with a search for lower electronic states, 2 runs (160 to 175 atoms): 225 to 570 s each on 16 vCPUs (AMD EPYC, Intel Xeon).", "optB88-vdW single point on a slab in our DFT code, with a search for lower electronic states, 2 runs (160 to 175 atoms): 102 to 233 s each on 16 vCPUs (Intel Xeon).", "RPBE single point on a slab in our DFT code, with a search for lower electronic states, 2 runs (160 to 175 atoms): 97 to 156 s each on 16 vCPUs (AMD EPYC, Intel Xeon).", "rev-vdW-DF2 force constants of an adsorbate by finite differences in our DFT code, 3 runs (175 atoms): 1,059 to 2,149 s each on 16 vCPUs (AMD EPYC, Intel Xeon)."]}